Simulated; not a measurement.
{"formula": "Mg2Rh", "space_group": "I4/mmm", "property": "optical response and colour of a metal", "method": {"name": "r²SCAN", "program": "dft", "known_error": "In our tests on 21 metals, its reflectance near 633 nm missed the measured one by 4 percentage points in the median, but by 19 to 28 in copper, TiN and AuAl₂, and in an earlier test by 38 in VN."}, "notes": ["The spectrum is that of independent particles, without local fields or spin–orbit coupling. The free electrons' damping isn't calculated, but taken as 0.1 eV. The transitions between bands are smeared by 0.1 eV, and their lifetimes, which would smooth peaks and dips, are left out.", "A reflectance is a flat surface's at normal incidence, and the colour is that of its mirror reflection in daylight. They and ε are means over polarisations. The film is free-standing and has that mean ε, and the sunlight is AM1.5G. The sphere is far smaller than the wavelength, and a value for a range is a mean over photon energy. The dip is the lowest clear local minimum from 390 to 750 nm, and its place is only rough.", "The lowest plasmon is taken as the first energy at which ε₁ rises through zero with an ε₂ under 2, or under 5 if that zero is sharp. The strongest peak of energy loss can lie far higher. Over 8 eV ε₁ often grazes zero, so the plasmon can be many eV wide, and another zero could have counted. Its energy hasn't been tested against measurement."], "values": {"unscreened_plasma_energy_of_free_electrons_eV": 5.56, "least_unscreened_plasma_energy_over_polarisations_eV": 5.07, "polarisation_of_plasmon_and_onset": "along c", "lowest_plasmon_eV": 10.97, "interband_onset_eV": null, "reflectance_percent": {"450 nm": 41, "550 nm": 58, "633 nm": 59, "650 nm": 60}, "permittivity_at_633_nm": {"ε1": -6.5, "ε2": 16}, "dip_in_reflectance": {"wavelength_nm": 410, "reflectance_percent": 34}, "interband_ε2": {"0.5 eV": 13, "0.75 eV": 10, "1 eV": 19, "1.25 eV": 22, "1.5 eV": 22, "2 eV": 15, "3 eV": 7.7, "5 eV": 4.6}, "plasmonic_quality_−ε1/ε2_at_633_nm": 0.41, "colour_CIELAB": {"L*": 80, "a*": -1, "b*": 16, "C*": 16}, "sunlight_absorbed_by_an_opaque_piece_percent": 41, "daylight_through_a_10_nm_film_percent": 36, "width_of_hyperbolic_range_eV": 0.0, "absorption_of_a_small_sphere_in_water_um2_per_um3": {"400 to 700 nm": 25, "700 to 1350 nm": 6.1}, "mean_interband_ε2_from_800_to_2500_nm": 17}, "structure": {"cell": {"a": 3.184, "c": 9.988}, "sites": [["Mg", "4e", 0, 0, 0.3563], ["Rh", "2a", 0, 0, 0]], "relaxed_in": "r²SCAN", "starting_structure": "a calculated one from the Materials Project"}, "ground_state": {"method": "r²SCAN", "program": "dft", "energy_above_hull_meV_per_atom": 0, "magnetic_order": "none"}, "notes_on_the_results": {"notes": ["The free electrons' plasma energy is 5.56 eV (5.1 across c and 6.4 along c). The plasmon is given for light polarised along c, where the crystal conducts best. That polarisation's ε₁ first rises through zero at 2.76 eV, but with an ε₂ of 8.7 that is too damped to count as a plasmon. The lowest zero that is sharp, or has little loss, is the plasmon at 10.97 eV.", "Up to 8 eV, the mean ε₂ of the transitions between bands has local peaks of 22 at 1.4 eV and 14 at 3.6 eV. For light polarised along c, the ε₂ of the transitions between bands is already over 1 at 0.3 eV, the lowest energy that is looked at, so no onset is given. A clear window, in which it stays under 1 just above the plasmon, is looked for only where the plasmon lies under 5 eV.", "Between 0.5 and 5 eV, a small sphere of it in water absorbs with its most prominent peak at 2.84 eV, where its cross-section for each volume is 33 μm² per μm³ and ε is −0.62 + 7.1i for the polarisation that absorbs most. By 5 eV that cross-section has risen further, to 116. The sphere's plasmon needs ε₁ near −3.5 and a small ε₂.", "From 3.30 eV to 3.66 eV, ε₁ is negative for one polarisation and positive for another, and that is the widest of several such stretches. But to count as hyperbolic it has to be larger in size than ε₂ in both, and no such range is 0.05 eV wide. Within that stretch it comes nearest at 3.48 eV, where ε is 3.8 + 12i across c and −4.8 + 15i along c."]}, "run_times": {"this_property": ["r²SCAN single point with independent-particle optics (3 atoms, 1,125 k-points, 21 empty bands): 66 s on 4 vCPUs (AMD EPYC)."]}}